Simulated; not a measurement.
{"formula": "ZnCr2(PO4)2", "space_group": "C2/c", "property": "Bader charges", "method": {"name": "r²SCAN+U (U = 1 eV on Cr), with Bader's analysis of the density", "program": "our DFT code", "known_error": "In our tests on over 100 crystals, our DFT code's and VASP's mean charges of an element differed by 0.01 e in the median, and by about 0.3 e at most, in perchlorates, where our DFT code's match a calculation with all the electrons."}, "notes": ["Sites are numbered by element in the order of the structure's list, and are given only where an element's atoms differ by 0.05 e or more.", "A Bader charge is not an oxidation state: in a salt it's usually smaller, and in an alloy it also counts how the atoms share the space.", "Our own script averages the atoms' charges, and gives any maximum of the density on a bond between two like atoms of a non-metal or metalloid to those atoms.", "The remaining notes are on the crystal's structure and ground state.", "In our tests on oxides, the gap in r²SCAN with a U missed measured ones by 0.5 eV on average, and was about as often too wide as too narrow.", "r²SCAN+U can choose the wrong magnetic order, or give one to a crystal that really has none."], "values": {"mean_charges_e": {"Zn": 1.43, "Cr": 1.53, "P": 3.87, "O": -1.53}, "charges_of_unlike_sites_e": {"Cr1": 1.5, "Cr2": 1.58, "Cr3": 1.51, "O1": -1.53, "O2": -1.57, "O3": -1.54, "O4": -1.51, "O5": -1.54, "O6": -1.49, "O7": -1.52, "O8": -1.54}, "mean_basin_volumes_Å3": {"Zn": 10.8, "Cr": 11.5, "P": 2.8, "O": 14.8}}, "structure": {"cell": {"a": 18.363, "b": 5.079, "c": 15.96, "beta": 121.75}, "sites": [["Zn", "8f", 0.1159, 0.1771, 0.132], ["Cr", "4c", 0.25, 0.25, 0], ["Cr", "4e", 0, 0.2427, 0.25], ["Cr", "8f", 0.1073, 0.254, 0.4737], ["P", "8f", 0.0098, 0.2813, 0.6], ["P", "8f", 0.2083, 0.237, 0.3583], ["O", "8f", 0.0148, 0.4185, 0.1271], ["O", "8f", 0.0194, 0.0964, 0.6783], ["O", "8f", 0.0789, 0.2591, 0.9961], ["O", "8f", 0.0841, 0.2113, 0.5836], ["O", "8f", 0.1239, 0.2851, 0.3582], ["O", "8f", 0.1949, 0.3019, 0.2587], ["O", "8f", 0.2242, 0.0726, 0.5606], ["O", "8f", 0.2592, 0.4578, 0.1094]], "relaxed_in": "r²SCAN+U (U = 1 eV on Cr)", "starting_structure": "a calculated one from the Materials Project"}, "ground_state": {"method": "r²SCAN+U", "program": "our DFT code", "energy_above_hull_meV_per_atom": 96, "magnetic_order": "ferrimagnetic"}, "run_times": {"this_property": ["Our DFT code, r²SCAN+U single point with Bader charges (52 atoms, 80 k-points, spin-polarised): 2.6 min on 16 vCPUs (AMD EPYC)."]}}